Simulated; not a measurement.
{"material": "amorphous Zr₀.₆Ca₀.₄O₁.₆ on GaN", "family": "amorphous insulators on GaN and silicon carbide", "design": {"channel": "GaN", "host": "Zr", "guest": "Ca", "share": 0.4, "nitrogen": 0}, "what": "one cell of amorphous Zr₀.₆Ca₀.₄O₁.₆", "formula": "Ca16Zr24O64", "method": "Quenched from the melt with the learned potential PET-MAD, which also gave the vibrations, and relaxed with its cell in r²SCAN (our DFT code). The gap with vibrations is from one snapshot, so its difference from the gap at rest is noisy. A gap is at Γ. It passes over one filled level for every 20 anions, and up to as many empty ones that are spread over fewer than ten atoms. The optical permittivity is from r²SCAN in VASP.", "check_against_measurements": {"summary": "Barriers for holes were compared with 18 photoemission values from three groups, mostly of simple oxides on GaN. A change of insulator within one group's values was 0.63 eV off, against 1.03 eV for predicting no change, but among the metal oxides alone it was hardly better than predicting no change. Barriers for electrons failed the same check (1.6 eV off, no better than no change), and oxynitrides, the interface's own dipole and the other properties are unchecked.", "properties": {"barrier for holes": {"bar": "missed, with an error in a change of 0.63 eV, where 0.5 was allowed and predicting no change gives 1.03", "least_change_taken_as_resolved": "0.65 eV"}}, "failed": {"barrier for electrons": "an error in a change of 1.63 eV, against a bar of 0.50 and 1.60 for predicting no change"}}, "known_limit": "Against 12 measured cases on GaN and SiC, ten of this method's conduction edges were within about 0.8 eV, as often high as low. MgO's was about 3 eV too low, and that of an oxide of Al and Ti 1.5 eV too high. So a change in the barrier for electrons between insulators was no better than predicting none.", "caveats": ["By our own rule, a cell is partly crystallised if its cations' strongest Bragg peak is over half a perfect crystal's. Glassy ones have 0.15 to 0.4 of it, and some lie between.", "The hybrid's gaps of these glasses can miss those of real films by about 2 eV either way. Silica's is 9.9 eV against a measured 8.9 (Afanas'ev and Stesmans, 2000), and MgO's barriers on GaN are 2.3 eV for holes and 0.1 for electrons, against a measured 1.2 and 2.8 (Supardan and colleagues, 2019)."], "quench_ps": 13.8, "partly_crystallised": false, "density_g_cm3": 4.346, "optical_permittivity_zz": 3.853, "gap_ev": {"r2scan": 4.263, "hse06": 5.33, "dielectric_dependent_pbe0": 6.18, "dielectric_dependent_pbe0_with_vibrations": 5.742}, "cations": {"Ca": {"anions_around": 6.25, "median_bond_angstrom": 2.37}, "Zr": {"anions_around": 6.0, "median_bond_angstrom": 2.115}}, "largest_force_left_ev_angstrom": 0.038, "structure_from_learned_potential": {"lattice_angstrom": [[11.36, 0.0, 0.0], [0.0, 11.36, 0.0], [0.0, 0.0, 11.36]], "sites_fractional": [["O", 0.6184, 0.9584, 0.6787], ["O", 0.2106, 0.4114, 0.6591], ["Zr", 0.0979, 0.6984, 0.105], ["O", 0.6242, 0.0989, 0.889], ["Ca", 0.3534, 0.6533, 0.2886], ["Zr", 0.2992, 0.2407, 0.7074], ["O", 0.9058, 0.9005, 0.6542], ["O", 0.2847, 0.8711, 0.0099], ["Zr", 0.8318, 0.8559, 0.2143], ["O", 0.7457, 0.8564, 0.8503], ["O", 0.959, 0.5872, 0.0685], ["Zr", 0.7907, 0.9924, 0.7512], ["Zr", 0.9219, 0.256, 0.2775], ["O", 0.3514, 0.2535, 0.0866], ["O", 0.2508, 0.7129, 0.4653], ["Zr", 0.082, 0.2954, 0.5564], ["Ca", 0.8489, 0.4953, 0.7363], ["O", 0.7552, 0.2162, 0.3272], ["Zr", 0.1248, 0.8225, 0.3801], ["O", 0.8266, 0.3608, 0.9224], ["Zr", 0.5689, 0.66, 0.1051], ["Zr", 0.5479, 0.1116, 0.7187], ["Ca", 0.8372, 0.8497, 0.4794], ["Ca", 0.3, 0.1071, 0.3894], ["O", 0.8926, 0.0754, 0.8715], ["Zr", 0.3533, 0.727, 0.9231], ["O", 0.0075, 0.7246, 0.5], ["O", 0.3972, 0.1377, 0.8415], ["Zr", 0.5537, 0.8208, 0.3927], ["O", 0.544, 0.6439, 0.3649], ["O", 0.9624, 0.4283, 0.2815], ["Zr", 0.3583, 0.9262, 0.1702], ["O", 0.8454, 0.6962, 0.3166], ["Ca", 0.7844, 0.2811, 0.536], ["O", 0.2181, 0.8043, 0.2262], ["O", 0.2637, 0.253, 0.5174], ["Zr", 0.1533, 0.4324, 0.2908], ["Ca", 0.6065, 0.073, 0.2571], ["O", 0.3798, 0.8239, 0.7729], ["O", 0.7155, 0.7675, 0.1123], ["O", 0.1314, 0.2554, 0.2902], ["Ca", 0.3617, 0.4393, 0.0217], ["Ca", 0.9903, 0.0099, 0.0295], ["O", 0.1665, 0.6297, 0.6833], ["Ca", 0.4368, 0.3482, 0.4709], ["O", 0.5, 0.2379, 0.3193], ["O", 0.632, 0.4067, 0.4356], ["Ca", 0.7834, 0.1706, 0.0074], ["O", 0.6756, 0.7481, 0.5242], ["O", 0.9587, 0.2242, 0.4481], ["O", 0.5306, 0.355, 0.9255], ["O", 0.7193, 0.1576, 0.673], ["Zr", 0.6759, 0.4123, 0.0108], ["Zr", 0.486, 0.1818, 0.9939], ["O", 0.369, 0.0513, 0.6396], ["O", 0.9371, 0.6654, 0.7843], ["O", 0.176, 0.6469, 0.9567], ["O", 0.041, 0.4264, 0.8895], ["O", 0.6209, 0.2346, 0.1055], ["Zr", 0.1847, 0.2045, 0.1117], ["O", 0.9449, 0.3386, 0.6597], ["O", 0.4437, 0.9708, 0.3352], ["O", 0.7946, 0.0044, 0.118], ["Zr", 0.1857, 0.503, 0.8181], ["Ca", 0.5809, 0.7732, 0.7192], ["O", 0.9725, 0.9016, 0.3242], ["O", 0.704, 0.9114, 0.3376], ["O", 0.2035, 0.9473, 0.4673], ["O", 0.1419, 0.1193, 0.9649], ["O", 0.7997, 0.3682, 0.1481], ["Zr", 0.2568, 0.5527, 0.5418], ["O", 0.3882, 0.6227, 0.0896], ["Ca", 0.0033, 0.2349, 0.8262], ["Ca", 0.6338, 0.9194, 0.9978], ["O", 0.1584, 0.8779, 0.7176], ["Ca", 0.2528, 0.994, 0.8549], ["O", 0.0941, 0.4678, 0.4672], ["Ca", 0.8358, 0.7094, 0.9519], ["O", 0.9793, 0.2158, 0.1075], ["O", 0.1006, 0.6169, 0.2706], ["O", 0.2402, 0.0588, 0.1991], ["Zr", 0.6379, 0.5738, 0.5129], ["O", 0.4882, 0.7955, 0.2087], ["O", 0.5766, 0.4768, 0.1569], ["Zr", 0.9393, 0.5794, 0.3972], ["O", 0.2782, 0.3491, 0.8537], ["O", 0.6814, 0.5783, 0.9714], ["O", 0.1323, 0.1806, 0.6928], ["O", 0.1504, 0.4038, 0.1085], ["Zr", 0.0322, 0.7633, 0.6804], ["O", 0.9738, 0.8205, 0.0808], ["O", 0.4848, 0.0263, 0.0883], ["Ca", 0.4937, 0.4555, 0.7511], ["O", 0.4571, 0.8194, 0.5397], ["O", 0.5255, 0.7551, 0.9565], ["Zr", 0.9632, 0.4175, 0.0505], ["O", 0.4301, 0.528, 0.5704], ["O", 0.3584, 0.5639, 0.8462], ["O", 0.8216, 0.5225, 0.513], ["Zr", 0.3138, 0.8876, 0.6083], ["O", 0.3063, 0.4766, 0.3645], ["O", 0.6498, 0.5574, 0.689], ["Zr", 0.6304, 0.3391, 0.27], ["O", 0.4765, 0.2734, 0.6564]]}, "structure_after_r2scan": {"lattice_angstrom": [[11.061, 0.147, -0.012], [0.147, 11.56, 0.154], [-0.012, 0.154, 11.521]], "sites_fractional": [["O", 0.6222, 0.9612, 0.6803], ["O", 0.2137, 0.4145, 0.6586], ["Zr", 0.1066, 0.6974, 0.1001], ["O", 0.628, 0.0968, 0.8912], ["Ca", 0.346, 0.6465, 0.2813], ["Zr", 0.3015, 0.248, 0.7137], ["O", 0.9049, 0.9, 0.6488], ["O", 0.2681, 0.8682, 0.0075], ["Zr", 0.8293, 0.8498, 0.2119], ["O", 0.7485, 0.8553, 0.8504], ["O", 0.9638, 0.5864, 0.0662], ["Zr", 0.7988, 0.9916, 0.755], ["Zr", 0.9238, 0.2623, 0.2803], ["O", 0.3537, 0.2546, 0.0879], ["O", 0.2494, 0.7033, 0.4493], ["Zr", 0.083, 0.3014, 0.5615], ["Ca", 0.8493, 0.5013, 0.7318], ["O", 0.7568, 0.2135, 0.3285], ["Zr", 0.1258, 0.8279, 0.3816], ["O", 0.8286, 0.3526, 0.9318], ["Zr", 0.5657, 0.6582, 0.1012], ["Zr", 0.5516, 0.1122, 0.7232], ["Ca", 0.8304, 0.8483, 0.478], ["Ca", 0.2905, 0.1108, 0.3837], ["O", 0.9023, 0.0669, 0.8772], ["Zr", 0.3471, 0.7298, 0.9178], ["O", 0.0076, 0.7257, 0.4987], ["O", 0.3955, 0.1416, 0.8443], ["Zr", 0.5436, 0.8169, 0.3885], ["O", 0.5361, 0.6431, 0.3672], ["O", 0.9652, 0.4313, 0.2876], ["Zr", 0.352, 0.9241, 0.167], ["O", 0.8482, 0.6946, 0.3147], ["Ca", 0.7834, 0.2806, 0.5391], ["O", 0.2112, 0.808, 0.2263], ["O", 0.2627, 0.2513, 0.5207], ["Zr", 0.1586, 0.4284, 0.2913], ["Ca", 0.6058, 0.0716, 0.2545], ["O", 0.3858, 0.8336, 0.7762], ["O", 0.7129, 0.7637, 0.1101], ["O", 0.1373, 0.2535, 0.2898], ["Ca", 0.3628, 0.4412, 0.0239], ["Ca", 0.0045, 0.0045, 0.0421], ["O", 0.1739, 0.6328, 0.6765], ["Ca", 0.4388, 0.3419, 0.4752], ["O", 0.4982, 0.2346, 0.3239], ["O", 0.633, 0.407, 0.4311], ["Ca", 0.7875, 0.1623, 0.0097], ["O", 0.6702, 0.7429, 0.5208], ["O", 0.9633, 0.2344, 0.452], ["O", 0.534, 0.3529, 0.9262], ["O", 0.7279, 0.1536, 0.6769], ["Zr", 0.6763, 0.4097, 0.0165], ["Zr", 0.4871, 0.1831, 0.9937], ["O", 0.3729, 0.0591, 0.6461], ["O", 0.9386, 0.6668, 0.7786], ["O", 0.1701, 0.6497, 0.9445], ["O", 0.0404, 0.4309, 0.888], ["O", 0.6231, 0.2325, 0.1076], ["Zr", 0.1831, 0.2065, 0.1117], ["O", 0.94, 0.3413, 0.6624], ["O", 0.4351, 0.9681, 0.3267], ["O", 0.7911, 0.9991, 0.1193], ["Zr", 0.187, 0.509, 0.8145], ["Ca", 0.5882, 0.7758, 0.7143], ["O", 0.9667, 0.9006, 0.3236], ["O", 0.6953, 0.9038, 0.3332], ["O", 0.2031, 0.9465, 0.4709], ["O", 0.1428, 0.1266, 0.9664], ["O", 0.799, 0.3744, 0.1571], ["Zr", 0.2598, 0.5531, 0.5368], ["O", 0.3763, 0.6264, 0.0844], ["Ca", 0.9971, 0.2382, 0.8305], ["Ca", 0.6309, 0.9162, 0.9943], ["O", 0.1577, 0.8787, 0.7202], ["Ca", 0.247, 0.0018, 0.854], ["O", 0.0983, 0.4699, 0.4667], ["Ca", 0.8384, 0.7071, 0.9513], ["O", 0.9787, 0.2163, 0.1141], ["O", 0.1188, 0.605, 0.2553], ["O", 0.2279, 0.0555, 0.1967], ["Zr", 0.6294, 0.5715, 0.512], ["O", 0.4801, 0.7904, 0.2065], ["O", 0.5646, 0.4734, 0.1545], ["Zr", 0.9412, 0.5783, 0.4006], ["O", 0.2845, 0.3585, 0.8545], ["O", 0.6836, 0.5746, 0.976], ["O", 0.1344, 0.1865, 0.7021], ["O", 0.1516, 0.4, 0.1087], ["Zr", 0.0346, 0.7644, 0.6764], ["O", 0.9736, 0.8165, 0.0827], ["O", 0.4794, 0.025, 0.0841], ["Ca", 0.4963, 0.4555, 0.7537], ["O", 0.4501, 0.8232, 0.5392], ["O", 0.5226, 0.7546, 0.9576], ["Zr", 0.967, 0.421, 0.0497], ["O", 0.438, 0.5234, 0.5681], ["O", 0.3621, 0.5697, 0.8449], ["O", 0.8217, 0.5238, 0.5119], ["Zr", 0.3166, 0.9021, 0.6166], ["O", 0.3131, 0.4698, 0.3666], ["O", 0.6514, 0.5572, 0.6883], ["Zr", 0.627, 0.3368, 0.2713], ["O", 0.4825, 0.2753, 0.661]]}, "run_times": ["r²SCAN and HSE06 on the channel's crystal in our DFT code (4 atoms): 11 s on 16 vCPUs (Intel Xeon).", "melt, quench and vibrations of the glass with PET-MAD, 6 runs (104 atoms): 931 to 984 s each on 4 vCPUs (Intel Xeon).", "r²SCAN relaxation of the glass in our DFT code, 6 runs (104 atoms): 106 to 472 s each on 16 vCPUs (AMD EPYC, Intel Xeon).", "levels of the glass in our DFT code, once with HSE06 and twice with dielectric-dependent PBE0, 6 runs (104 atoms): 231 to 384 s each on 16 vCPUs (AMD EPYC).", "melt and quench of the insulator on the channel with PET-MAD, 10 runs (286 atoms): 710 to 1,575 s each on 16 vCPUs (AMD EPYC, Intel Xeon).", "r²SCAN relaxation of the stack in our DFT code, 10 runs (376 atoms): 304 to 622 s each on 16 vCPUs (AMD EPYC, Intel Xeon)."]}